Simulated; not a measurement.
{"formula": "BaNiO2", "space_group": "Cmcm", "property": "electronic permittivity and Born charges", "method": {"name": "HSE06 perturbation theory, with the ions held, on the structure from r²SCAN+U (U = 2.4 eV on Ni)", "program": "dft", "known_error": "In our tests of HSE06 on 19 crystals without moments, the electronic permittivity was typically 2% from the measured one, and at worst 35% too low."}, "notes": ["The indices and the reflectance, at normal incidence, hold well below the gap and above the vibrations, and the polarisability is by Clausius and Mossotti's relation. A single permittivity is a mean over directions, and the single index and the reflectance follow from the mean electronic permittivity. The principal indices are listed lowest first, and the birefringence is their spread.", "Tensors have x along a and y in the plane of a and b, and a Born tensor is that of the atom at its site's listed position, with a row for each direction of the field.", "The structure's stability wasn't tested in HSE06.", "The remaining notes are on the crystal's structure and ground state.", "In a compound of low-spin Fe, Co or Ni without moments, the gap in r²SCAN+U can be too wide as well as too narrow."], "structure": {"cell": {"a": 5.73, "b": 9.231, "c": 4.749}, "sites": [["Ba", "4c", 0, 0.3456, 0.25], ["Ni", "4a", 0, 0, 0], ["O", "8g", 0.2196, 0.0804, 0.25]], "relaxed_in": "r²SCAN+U (U = 2.4 eV on Ni)", "starting_structure": "a calculated one from the Materials Project"}, "values": {"electronic_permittivity": 4.15, "refractive_index": 2.04, "principal_refractive_indices": [1.936, 1.98, 2.187], "birefringence": 0.251, "reflectance_below_the_gap": 0.117, "electronic_polarisability_Å3_per_formula_unit": 7.68, "electronic_permittivity_tensor": [[3.92, 0, 0], [0, 3.75, 0], [0, 0, 4.78]], "born_charges_e": [{"site": "Ba", "mean": 2.87, "tensor": [[2.87, 0, 0], [0, 3.28, 0], [0, 0, 2.45]]}, {"site": "Ni", "mean": 1.05, "tensor": [[1.29, 0, 0], [0, 0, 0.75], [0, 1.3, 1.84]]}, {"site": "O", "mean": -1.96, "tensor": [[-2.08, -0.31, 0], [-0.21, -1.64, 0], [0, 0, -2.15]]}]}, "ground_state": {"method": "r²SCAN+U", "program": "dft", "energy_above_hull_meV_per_atom": 22, "magnetic_order": "none"}, "run_times": {"this_property": ["HSE06 single point (8 atoms, 36 k-points): 13 s on 16 vCPUs (AMD EPYC).", "HSE06 DFPT permittivity and Born charges with their ground state (8 atoms, 36 k-points): 4.2 min on 16 vCPUs (Intel Xeon).", "Together these used 71 vCPU-minutes."]}}